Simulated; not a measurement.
{"subject": "A step of wet etching: the Si–N bond of SiF₃–NHSiH₃, attacked in water by H₃PO₄, with 4 further water molecules", "context": "The cluster is a free molecule that stands for one site of silicon nitride, with no lattice to hold it. The etchant is met in hot phosphoric acid. Clusters and etchants are crossed systematically, so this needn't be a workable etch, and one step's rate isn't a film's etch rate.", "cluster_smiles": "F[Si:1](F)(F)[NH:2][SiH3]", "etchant_smiles": "[OH:3]P(O)(O)=O", "numbered_atoms": "1 is the centre, 2 leaves it, and 3 or an atom like it attacks. Protons on N, O, S and halogens are free to move, so the names are of the starting forms.", "total_charge": 0, "method": {"search": "A learned potential (OrbMol-v2), with a correction for the solvent that we fitted to DFT, searched at random for the complexes, intermediates and saddles, with protons passing directly or by way of the other molecules. It kept only paths on which the named etchant breaks the named bond, though a water may bind the centre too, and which leave the cluster's other bonds whole. So an attack by another of the molecules, on another bond or on a capping group may be faster. Most of that search ran on a quicker network that we taught to copy the potential, which then refined the lowest. All structures are closed shells, so no path by way of radicals, or of the solid's own electrons and holes, was searched.", "structures_and_vibrations": "B3LYP-D4 in PySCF, in a C-PCM continuum of water with SMD's radii (but at least 2 Å for metals), then converged the lowest candidates, followed each saddle downhill to both its ends by relaxations in short steps, and gave the vibrations, by differences of its forces. Its basis is def2-SVP on H to F, and def2-TZVP on heavier atoms without the main groups' f functions, with diffuse functions on N, chalcogens and halogens. Every structure, vibration and energy here is from DFT or beyond. ", "energies": "Final energies are single points by PySCF, in the def2-TZVPD basis with density fitting, in SMD's continuum of water at 25 °C, with SMD18's radii for Br and I and at least 2 Å for each metal. Elements past Kr have def2's scalar-relativistic core potentials, and there is no other relativity, no spin–orbit coupling and no counterpoise correction. The second continuum is C-PCM, with 1.2 times the van der Waals radii (1.32 Å for H, and at least 2.4 Å for metals) and no surface tensions. The values in a vacuum are on the same structures. There most ions with two or more negative charges don't bind their last electrons, which only the basis holds in. CCSD(T) is a composite estimate of its basis limit in a vacuum, with ωB97M-V's solvation energy added: Hartree–Fock in quadruple zeta, MP2's correlation extrapolated from triple and quadruple zeta (both by PySCF), and Psi4's DLPNO-CCSD(T) less its local MP2 in triple zeta, with its normal cut-offs, but for a tight one on pairs and looser ones on triples. The bases are jun-cc-pV(n+d)Z for H, B to F and Al to Cl, cc-pwCVnZ for the d block, and aug-cc-pwCVnZ less its highest diffuse shell for the heavier p block, with core potentials from Cu on. The d block's outer cores and the heavier p block's d shells are correlated, and other cores are frozen. On 14 small reactions of ours, the local approximation was 0.014 eV (0.6% of their mean size) from canonical CCSD(T) on average, and at most 0.04 eV (3%), and bound every complex a little too weakly.", "charges_and_bond_orders": "Charges, Wiberg's bond orders (both in intrinsic atomic orbitals) and frontier levels are ωB97M-V's in SMD. Atoms are numbered by their lines in that point's own structure, and angles are in degrees.", "free_energies": "A free energy adds to each method's energy the zero-point and thermal terms of a rigid rotor and harmonic oscillator, with Grimme's free-rotor entropy for soft modes, at 1 mol/L. Each state is the lowest arrangement that was found for it, with no symmetry number or entropy of conformers, so values are for one bond. Changes of conformer and of hydrogen bonds, the moves of protons away from an intermediate's centre or within the reactants' and products' complexes, and a metal's uptake of water are all taken to be fast.", "barriers_and_rates": "The barrier is the largest rise in free energy along the path, from the separate reactants, their complex, or any intermediate that is reached before that rise's top. B3LYP-D4, with estimated thermal terms, judges which minima off the path are so reached. But where such a minimum seemed deep enough to raise the barrier, and its way in lay within about 30 kJ/mol of that top, ωB97M-V at 25 °C settles it for all methods. Every method's barrier is along the path that is lowest by ωB97M-V, which needn't be its own lowest. Rates are Eyring's, with no tunnelling or recrossing. The continuum is that of pure water at 25 °C at every temperature, which is a rough stand-in for a hot or concentrated bath, and its own entropy is counted in the energy. Bringing molecules together costs a gas's entropy here, so a barrier from the separate reactants probably grows too fast with temperature, by roughly 15 kJ/mol in 100 K, and these rates give no reliable activation energy."}, "known_errors": "These calculations missed their check against measurements, in every method. On 31 measured rates of molecules in water, ωB97M-V's barriers are 13 kJ/mol (17%) off on average, which is over a hundredfold in rate. It orders 49 of 53 clearly different pairs of molecules' rates rightly, but its differences are about as far off as the measured ones are large. Against 19 etch rates of Si, Ge and their compounds, each taken as one site's barrier, it's 27 kJ/mol (30%) off, and orders only 16 of 21 clear pairs rightly, so it doesn't predict selectivities. Its 22 activation energies are 30 kJ/mol (51%) too low on average. No molecule tested an oxidation, fluoride's attack on Si, or any bond of Si or Ge but Si–O, and nothing tested HfO₂, ZrO₂, a low-k film or any III–V compound but AlN. For Si–N bonds, ωB97M-V's barriers are 38 kJ/mol (40%) too low on average against six etch rates of silicon nitride, and they wrongly make it faster than silica in dilute HF. In our own tests, three new searches in place of the one, with an earlier and less thorough way of following them up, moved 102 barriers by 4 kJ/mol (6%) on average, 13 of them by over 10, and by at most 26. Converging and vibrating the structures again in a triple-zeta basis on every atom moved 21 smaller cases' barriers by 1.2 kJ/mol (1.4%) on average, and by at most 4. The forces leave out the grid's response. Adding it, on a finer grid, moved 34 structures' free energies by 0.3 kJ/mol on average (0.4% of a typical barrier), and by at most 3.", "separate_reactants": {"about": "The zero of every level is the cluster alone at 1 mol/L, and the etchant together with its waters at 1 mol/L, each in the continuum.", "cluster": {"centre": "Si2", "centre's_charge": 2.09, "centre's_neighbours": [{"atoms": "Si2–N5", "group": "NH(Si), which leaves", "length_ang": 1.665, "bond_order": 0.86, "charge": -1.22, "hydrogen_bonds_accepted": 0}, {"atoms": "Si2–F1", "group": "F", "length_ang": 1.595, "bond_order": 0.65, "charge": -0.57, "hydrogen_bonds_accepted": 0, "angle_from_the_leaving_atom": 115}, {"atoms": "Si2–F3", "group": "F", "length_ang": 1.59, "bond_order": 0.65, "charge": -0.57, "hydrogen_bonds_accepted": 0, "angle_from_the_leaving_atom": 111}, {"atoms": "Si2–F4", "group": "F", "length_ang": 1.592, "bond_order": 0.65, "charge": -0.57, "hydrogen_bonds_accepted": 0, "angle_from_the_leaving_atom": 113}], "highest_filled_eV": -10.574, "lowest_empty_eV": 0.729, "imaginary_modes_counted_as_real_per_cm": ["52i"]}, "etchant_with_its_waters": {"molecules": "H₃PO₄ + 4 H₂O", "highest_filled_eV": -11.133}}, "mechanism": "associative: the centre takes a new group, and the bond breaks afterwards", "lowest_path_found": [{"point": "saddle 1", "what": "Between the two ends of its descents, Si2–O9 forms.", "unstable_mode_per_cm": "31i", "that_mode_mostly_changes": ["Si2–O9"], "free_energy_at_25_C_kJ_per_mol": {"ωB97M-V": 21.5, "PBE0-D3(BJ)": 23.1, "r²SCAN-D4": 17.8, "LC-ωPBE-D3(BJ)": 22.9, "ωB97M-V in C-PCM": 25.9}, "energy_without_thermal_terms_by_ωB97M-V_kJ_per_mol": -33.5, "centre": "Si2", "centre's_charge": 2.04, "centre's_neighbours": [{"atoms": "Si2–N5", "group": "NH(Si), which leaves", "length_ang": 1.669, "bond_order": 0.86, "charge": -1.2, "hydrogen_bonds_accepted": 0}, {"atoms": "Si2–F1", "group": "F", "length_ang": 1.593, "bond_order": 0.65, "charge": -0.57, "hydrogen_bonds_accepted": 0, "angle_from_the_leaving_atom": 118}, {"atoms": "Si2–F3", "group": "F", "length_ang": 1.609, "bond_order": 0.62, "charge": -0.58, "hydrogen_bonds_accepted": 0, "angle_from_the_leaving_atom": 105}, {"atoms": "Si2–F4", "group": "F", "length_ang": 1.599, "bond_order": 0.64, "charge": -0.56, "hydrogen_bonds_accepted": 0, "angle_from_the_leaving_atom": 119}, {"atoms": "Si2–O9", "group": "O(P)", "length_ang": 2.685, "bond_order": 0.1, "charge": -1.02, "hydrogen_bonds_accepted": 1, "angle_from_the_leaving_atom": 79}]}, {"point": "intermediate 1", "what": "an adduct", "molecules": "Si₂H₇PNO₄F₃ + 4 H₂O", "free_energy_at_25_C_kJ_per_mol": {"ωB97M-V": -1.5, "PBE0-D3(BJ)": -3.0, "r²SCAN-D4": -6.1, "LC-ωPBE-D3(BJ)": -5.3, "ωB97M-V in C-PCM": 2.4}, "energy_without_thermal_terms_by_ωB97M-V_kJ_per_mol": -61.7, "centre": "Si2", "centre's_charge": 1.97, "centre's_neighbours": [{"atoms": "Si2–N5", "group": "NH(Si), which leaves", "length_ang": 1.705, "bond_order": 0.81, "charge": -1.2, "hydrogen_bonds_accepted": 0}, {"atoms": "Si2–F1", "group": "F", "length_ang": 1.682, "bond_order": 0.53, "charge": -0.64, "hydrogen_bonds_accepted": 0, "angle_from_the_leaving_atom": 94}, {"atoms": "Si2–F3", "group": "F", "length_ang": 1.646, "bond_order": 0.58, "charge": -0.58, "hydrogen_bonds_accepted": 1, "angle_from_the_leaving_atom": 125}, {"atoms": "Si2–F4", "group": "F", "length_ang": 1.647, "bond_order": 0.57, "charge": -0.58, "hydrogen_bonds_accepted": 1, "angle_from_the_leaving_atom": 123}, {"atoms": "Si2–O11", "group": "O(P)", "length_ang": 1.818, "bond_order": 0.46, "charge": -0.97, "hydrogen_bonds_accepted": 0, "angle_from_the_leaving_atom": 88}]}, {"point": "saddle 2", "what": "Between the two ends of its descents, H23 moves from O12 to N5.", "unstable_mode_per_cm": "982i", "that_mode_mostly_changes": ["N5–H23", "O12–H23"], "free_energy_at_25_C_kJ_per_mol": {"ωB97M-V": 20.1, "PBE0-D3(BJ)": 13.8, "r²SCAN-D4": 7.4, "LC-ωPBE-D3(BJ)": 12.9, "ωB97M-V in C-PCM": 25.3}, "energy_without_thermal_terms_by_ωB97M-V_kJ_per_mol": -41.3, "centre": "Si2", "centre's_charge": 1.99, "centre's_neighbours": [{"atoms": "Si2–N5", "group": "NH(Si), which leaves", "length_ang": 1.791, "bond_order": 0.63, "charge": -1.07, "hydrogen_bonds_accepted": 1}, {"atoms": "Si2–F1", "group": "F", "length_ang": 1.713, "bond_order": 0.48, "charge": -0.61, "hydrogen_bonds_accepted": 1, "angle_from_the_leaving_atom": 88}, {"atoms": "Si2–F3", "group": "F", "length_ang": 1.628, "bond_order": 0.62, "charge": -0.59, "hydrogen_bonds_accepted": 0, "angle_from_the_leaving_atom": 122}, {"atoms": "Si2–F4", "group": "F", "length_ang": 1.68, "bond_order": 0.53, "charge": -0.63, "hydrogen_bonds_accepted": 0, "angle_from_the_leaving_atom": 91}, {"atoms": "Si2–O9", "group": "O(P)", "length_ang": 1.678, "bond_order": 0.64, "charge": -0.97, "hydrogen_bonds_accepted": 0, "angle_from_the_leaving_atom": 120}], "other_changing_bonds": [{"atoms": "N5–H23", "length_ang": 1.298, "bond_order": 0.42}, {"atoms": "O12–H23", "length_ang": 1.226, "bond_order": 0.41}]}, {"point": "intermediate 2", "what": "an adduct", "molecules": "Si₂H₇PNO₄F₃ + 4 H₂O", "free_energy_at_25_C_kJ_per_mol": {"ωB97M-V": -8.5, "PBE0-D3(BJ)": -7.8, "LC-ωPBE-D3(BJ)": -12.7, "ωB97M-V in C-PCM": -3.3}, "energy_without_thermal_terms_by_ωB97M-V_kJ_per_mol": -74.5, "centre": "Si2", "centre's_charge": 2.01, "centre's_neighbours": [{"atoms": "Si2–N5", "group": "NH₂(Si), which leaves", "length_ang": 1.92, "bond_order": 0.48, "charge": -0.96, "hydrogen_bonds_accepted": 0}, {"atoms": "Si2–F1", "group": "F", "length_ang": 1.63, "bond_order": 0.6, "charge": -0.59, "hydrogen_bonds_accepted": 0, "angle_from_the_leaving_atom": 88}, {"atoms": "Si2–F3", "group": "F", "length_ang": 1.665, "bond_order": 0.57, "charge": -0.62, "hydrogen_bonds_accepted": 0, "angle_from_the_leaving_atom": 178}, {"atoms": "Si2–F4", "group": "F", "length_ang": 1.628, "bond_order": 0.6, "charge": -0.59, "hydrogen_bonds_accepted": 0, "angle_from_the_leaving_atom": 88}, {"atoms": "Si2–O10", "group": "O(P)", "length_ang": 1.662, "bond_order": 0.65, "charge": -0.98, "hydrogen_bonds_accepted": 0, "angle_from_the_leaving_atom": 88}]}, {"point": "saddle 3", "what": "Between the two ends of its descents, Si2–O15 forms.", "unstable_mode_per_cm": "80i", "that_mode_mostly_changes": ["Si2–O15"], "free_energy_at_25_C_kJ_per_mol": {"ωB97M-V": 8.3, "PBE0-D3(BJ)": 13.4, "r²SCAN-D4": 7.6, "LC-ωPBE-D3(BJ)": 6.8, "ωB97M-V in C-PCM": 12.6}, "energy_without_thermal_terms_by_ωB97M-V_kJ_per_mol": -67.9, "centre": "Si2", "centre's_charge": 2.0, "centre's_neighbours": [{"atoms": "Si2–N5", "group": "NH₂(Si), which leaves", "length_ang": 1.923, "bond_order": 0.48, "charge": -0.95, "hydrogen_bonds_accepted": 0}, {"atoms": "Si2–F1", "group": "F", "length_ang": 1.638, "bond_order": 0.59, "charge": -0.6, "hydrogen_bonds_accepted": 0, "angle_from_the_leaving_atom": 87}, {"atoms": "Si2–F3", "group": "F", "length_ang": 1.655, "bond_order": 0.58, "charge": -0.61, "hydrogen_bonds_accepted": 0, "angle_from_the_leaving_atom": 169}, {"atoms": "Si2–F4", "group": "F", "length_ang": 1.621, "bond_order": 0.6, "charge": -0.59, "hydrogen_bonds_accepted": 0, "angle_from_the_leaving_atom": 93}, {"atoms": "Si2–O9", "group": "O(P)", "length_ang": 1.691, "bond_order": 0.6, "charge": -0.98, "hydrogen_bonds_accepted": 0, "angle_from_the_leaving_atom": 84}, {"atoms": "Si2–O15", "group": "OH₂", "length_ang": 2.866, "bond_order": 0.07, "charge": -0.72, "hydrogen_bonds_accepted": 1, "angle_from_the_leaving_atom": 88}]}, {"point": "intermediate 3", "what": "an adduct", "molecules": "Si₂H₉PNO₅F₃ + 3 H₂O", "free_energy_at_25_C_kJ_per_mol": {"ωB97M-V": -39.7, "PBE0-D3(BJ)": -32.5, "r²SCAN-D4": -39.9, "LC-ωPBE-D3(BJ)": -46.3, "ωB97M-V in C-PCM": -34.7}, "energy_without_thermal_terms_by_ωB97M-V_kJ_per_mol": -115.0, "centre": "Si2", "centre's_charge": 1.93, "centre's_neighbours": [{"atoms": "Si2–N5", "group": "NH₂(Si), which leaves", "length_ang": 1.939, "bond_order": 0.45, "charge": -0.94, "hydrogen_bonds_accepted": 0}, {"atoms": "Si2–F1", "group": "F", "length_ang": 1.671, "bond_order": 0.54, "charge": -0.63, "hydrogen_bonds_accepted": 0, "angle_from_the_leaving_atom": 89}, {"atoms": "Si2–F3", "group": "F", "length_ang": 1.696, "bond_order": 0.51, "charge": -0.6, "hydrogen_bonds_accepted": 1, "angle_from_the_leaving_atom": 89}, {"atoms": "Si2–F4", "group": "F", "length_ang": 1.697, "bond_order": 0.52, "charge": -0.6, "hydrogen_bonds_accepted": 1, "angle_from_the_leaving_atom": 179}, {"atoms": "Si2–O9", "group": "O(P)", "length_ang": 1.759, "bond_order": 0.51, "charge": -0.98, "hydrogen_bonds_accepted": 0, "angle_from_the_leaving_atom": 88}, {"atoms": "Si2–O15", "group": "OH₂", "length_ang": 1.819, "bond_order": 0.46, "charge": -0.72, "hydrogen_bonds_accepted": 0, "angle_from_the_leaving_atom": 88}]}, {"point": "saddle 4", "what": "Between the two ends of its descents, H20 moves from O12 to O7.", "unstable_mode_per_cm": "734i", "that_mode_mostly_changes": ["O12–H20", "O7–H20"], "free_energy_at_25_C_kJ_per_mol": {"ωB97M-V": -32.3, "PBE0-D3(BJ)": -30.3, "r²SCAN-D4": -40.9, "LC-ωPBE-D3(BJ)": -42.0, "ωB97M-V in C-PCM": -28.6}, "energy_without_thermal_terms_by_ωB97M-V_kJ_per_mol": -100.0, "note": "By ωB97M-V, with the thermal terms, it lies under a neighbouring minimum, and so is no barrier from that side.", "centre": "Si2", "centre's_charge": 1.93, "centre's_neighbours": [{"atoms": "Si2–N5", "group": "NH₂(Si), which leaves", "length_ang": 1.955, "bond_order": 0.44, "charge": -0.93, "hydrogen_bonds_accepted": 0}, {"atoms": "Si2–F1", "group": "F", "length_ang": 1.694, "bond_order": 0.52, "charge": -0.6, "hydrogen_bonds_accepted": 1, "angle_from_the_leaving_atom": 179}, {"atoms": "Si2–F3", "group": "F", "length_ang": 1.693, "bond_order": 0.51, "charge": -0.61, "hydrogen_bonds_accepted": 1, "angle_from_the_leaving_atom": 87}, {"atoms": "Si2–F4", "group": "F", "length_ang": 1.676, "bond_order": 0.53, "charge": -0.63, "hydrogen_bonds_accepted": 0, "angle_from_the_leaving_atom": 89}, {"atoms": "Si2–O11", "group": "O(P)", "length_ang": 1.785, "bond_order": 0.49, "charge": -0.98, "hydrogen_bonds_accepted": 0, "angle_from_the_leaving_atom": 88}, {"atoms": "Si2–O12", "group": "OH", "length_ang": 1.797, "bond_order": 0.49, "charge": -0.78, "hydrogen_bonds_accepted": 1, "angle_from_the_leaving_atom": 89}], "other_changing_bonds": [{"atoms": "O7–H20", "length_ang": 1.178, "bond_order": 0.45}, {"atoms": "O12–H20", "length_ang": 1.242, "bond_order": 0.38}]}, {"point": "intermediate 4", "what": "an adduct", "molecules": "Si₂H₉PNO₅F₃ + 3 H₂O", "free_energy_at_25_C_kJ_per_mol": {"ωB97M-V": -29.0, "PBE0-D3(BJ)": -25.0, "r²SCAN-D4": -34.6, "LC-ωPBE-D3(BJ)": -37.0, "ωB97M-V in C-PCM": -26.4}, "energy_without_thermal_terms_by_ωB97M-V_kJ_per_mol": -103.2, "centre": "Si2", "centre's_charge": 1.93, "centre's_neighbours": [{"atoms": "Si2–N5", "group": "NH₂(Si), which leaves", "length_ang": 1.962, "bond_order": 0.43, "charge": -0.93, "hydrogen_bonds_accepted": 0}, {"atoms": "Si2–F1", "group": "F", "length_ang": 1.7, "bond_order": 0.51, "charge": -0.6, "hydrogen_bonds_accepted": 1, "angle_from_the_leaving_atom": 177}, {"atoms": "Si2–F3", "group": "F", "length_ang": 1.703, "bond_order": 0.5, "charge": -0.61, "hydrogen_bonds_accepted": 1, "angle_from_the_leaving_atom": 86}, {"atoms": "Si2–F4", "group": "F", "length_ang": 1.681, "bond_order": 0.53, "charge": -0.64, "hydrogen_bonds_accepted": 0, "angle_from_the_leaving_atom": 89}, {"atoms": "Si2–O11", "group": "O(P)", "length_ang": 1.804, "bond_order": 0.47, "charge": -0.97, "hydrogen_bonds_accepted": 0, "angle_from_the_leaving_atom": 87}, {"atoms": "Si2–O12", "group": "OH", "length_ang": 1.753, "bond_order": 0.55, "charge": -0.86, "hydrogen_bonds_accepted": 1, "angle_from_the_leaving_atom": 90}]}, {"point": "saddle 5", "what": "Between the two ends of its descents, Si2–N5 breaks.", "unstable_mode_per_cm": "51i", "that_mode_mostly_changes": ["Si2–N5"], "free_energy_at_25_C_kJ_per_mol": {"ωB97M-V": 8.0, "PBE0-D3(BJ)": 10.2, "r²SCAN-D4": 0.8, "LC-ωPBE-D3(BJ)": 3.8, "ωB97M-V in C-PCM": 18.0}, "energy_without_thermal_terms_by_ωB97M-V_kJ_per_mol": -50.1, "centre": "Si2", "centre's_charge": 2.01, "centre's_neighbours": [{"atoms": "Si2–N5", "group": "NH₂(Si), which leaves", "length_ang": 3.369, "bond_order": 0, "charge": -1.03, "hydrogen_bonds_accepted": 0}, {"atoms": "Si2–F1", "group": "F", "length_ang": 1.68, "bond_order": 0.55, "charge": -0.63, "hydrogen_bonds_accepted": 0, "angle_from_the_leaving_atom": 99}, {"atoms": "Si2–F3", "group": "F", "length_ang": 1.647, "bond_order": 0.57, "charge": -0.57, "hydrogen_bonds_accepted": 1, "angle_from_the_leaving_atom": 67}, {"atoms": "Si2–F4", "group": "F", "length_ang": 1.638, "bond_order": 0.58, "charge": -0.59, "hydrogen_bonds_accepted": 1, "angle_from_the_leaving_atom": 166}, {"atoms": "Si2–O9", "group": "O(P)", "length_ang": 1.762, "bond_order": 0.52, "charge": -0.98, "hydrogen_bonds_accepted": 0, "angle_from_the_leaving_atom": 75}, {"atoms": "Si2–O15", "group": "OH", "length_ang": 1.67, "bond_order": 0.69, "charge": -0.87, "hydrogen_bonds_accepted": 1, "angle_from_the_leaving_atom": 72}]}, {"point": "the products' complex", "molecules": "SiH₃PO₅F₃⁻ + SiH₆N⁺ + 3 H₂O", "free_energy_at_25_C_kJ_per_mol": {"ωB97M-V": -44.7, "PBE0-D3(BJ)": -43.1, "r²SCAN-D4": -49.6, "LC-ωPBE-D3(BJ)": -47.8, "ωB97M-V in C-PCM": -42.9}, "energy_without_thermal_terms_by_ωB97M-V_kJ_per_mol": -110.6, "centre": "Si2", "centre's_charge": 2.0, "centre's_neighbours": [{"atoms": "Si2–N5", "group": "NH₃(Si), which leaves", "length_ang": 5.812, "bond_order": 0, "charge": -0.8, "hydrogen_bonds_accepted": 0}, {"atoms": "Si2–F1", "group": "F", "length_ang": 1.638, "bond_order": 0.59, "charge": -0.59, "hydrogen_bonds_accepted": 0}, {"atoms": "Si2–F3", "group": "F", "length_ang": 1.714, "bond_order": 0.5, "charge": -0.64, "hydrogen_bonds_accepted": 0}, {"atoms": "Si2–F4", "group": "F", "length_ang": 1.695, "bond_order": 0.5, "charge": -0.61, "hydrogen_bonds_accepted": 1}, {"atoms": "Si2–O11", "group": "O(P)", "length_ang": 1.694, "bond_order": 0.6, "charge": -0.97, "hydrogen_bonds_accepted": 0}, {"atoms": "Si2–O12", "group": "OH", "length_ang": 1.652, "bond_order": 0.75, "charge": -0.91, "hydrogen_bonds_accepted": 0}], "imaginary_modes_counted_as_real_per_cm": ["7i"]}], "barrier": {"at_25_C_kJ_per_mol": {"ωB97M-V": 47.7, "PBE0-D3(BJ)": 42.6, "r²SCAN-D4": 40.7, "LC-ωPBE-D3(BJ)": 50.1, "ωB97M-V in C-PCM": 52.8}, "range_over_the_methods_kJ_per_mol": 12.1, "that_range_as_percent_of_ωB97M-V's_barrier": 25, "by_ωB97M-V_it_runs": "from intermediate 3 to saddle 5", "its_parts_by_ωB97M-V_kJ_per_mol": {"energy_in_a_vacuum": 75.5, "the_continuum": -10.6, "zero_point_energy": -12.9, "thermal_enthalpy": 1.1, "minus_T_times_entropy": -5.4}, "the_same_rise_by_the_structures'_B3LYP-D4_kJ_per_mol": 48.6}, "rates": [{"celsius": 25, "barrier_by_ωB97M-V_kJ_per_mol": 47.7, "log10_of_the_rate_per_second_with_1_mol_per_L_of_etchant": {"ωB97M-V": 4.4, "PBE0-D3(BJ)": 5.3, "r²SCAN-D4": 5.7, "LC-ωPBE-D3(BJ)": 4.0, "ωB97M-V in C-PCM": 3.5}}, {"celsius": 80, "barrier_by_ωB97M-V_kJ_per_mol": 47.1, "log10_of_the_rate_per_second_with_1_mol_per_L_of_etchant": {"ωB97M-V": 5.9, "PBE0-D3(BJ)": 6.6, "r²SCAN-D4": 6.9, "LC-ωPBE-D3(BJ)": 5.5, "ωB97M-V in C-PCM": 5.2}}, {"celsius": 160, "barrier_by_ωB97M-V_kJ_per_mol": 48.4, "log10_of_the_rate_per_second_with_1_mol_per_L_of_etchant": {"ωB97M-V": 7.1, "PBE0-D3(BJ)": 7.3, "r²SCAN-D4": 7.9, "LC-ωPBE-D3(BJ)": 7.1, "ωB97M-V in C-PCM": 6.5}}], "no_reactants'_complex": "By ωB97M-V at 25 °C, the lowest that was found lies above both the separate reactants and a saddle or held point that leads on from it, so it's left out, and the path starts from the separate reactants.", "another_path": {"mechanism": "associative: the centre takes a new group, and the bond breaks afterwards", "points": ["saddle 1", "intermediate 1", "saddle 2", "intermediate 2", {"point": "held point 1", "what": "No lower saddle was found for this part, in which Si2–N5 breaks. In its place this is the structure relaxed with Si2–N5 held apart, from which DFT falls to the bonded side when it's let go.", "force_left_on_that_bond_eV_per_ang": 0.13, "free_energy_at_25_C_kJ_per_mol": {"ωB97M-V": 18.2, "PBE0-D3(BJ)": 16.6, "r²SCAN-D4": 10.2, "LC-ωPBE-D3(BJ)": 19.3, "ωB97M-V in C-PCM": 16.5}, "energy_without_thermal_terms_by_ωB97M-V_kJ_per_mol": -32.3, "centre": "Si2", "centre's_charge": 2.14, "centre's_neighbours": [{"atoms": "Si2–N5", "group": "NH₂(Si), which leaves", "length_ang": 3.416, "bond_order": 0.03, "charge": -1.04, "hydrogen_bonds_accepted": 0}, {"atoms": "Si2–F1", "group": "F", "length_ang": 1.577, "bond_order": 0.67, "charge": -0.56, "hydrogen_bonds_accepted": 0, "angle_from_the_leaving_atom": 73}, {"atoms": "Si2–F3", "group": "F", "length_ang": 1.584, "bond_order": 0.67, "charge": -0.56, "hydrogen_bonds_accepted": 0, "angle_from_the_leaving_atom": 177}, {"atoms": "Si2–F4", "group": "F", "length_ang": 1.578, "bond_order": 0.67, "charge": -0.56, "hydrogen_bonds_accepted": 0, "angle_from_the_leaving_atom": 71}, {"atoms": "Si2–O11", "group": "O(P)", "length_ang": 1.6, "bond_order": 0.74, "charge": -0.98, "hydrogen_bonds_accepted": 0, "angle_from_the_leaving_atom": 73}]}, "the products' complex"], "barrier_at_25_C_kJ_per_mol": {"ωB97M-V": 57.9, "PBE0-D3(BJ)": 49.1, "r²SCAN-D4": 50.1, "LC-ωPBE-D3(BJ)": 65.6, "ωB97M-V in C-PCM": 51.2}}, "net_reaction": {"about": "That bond's reaction with the neutral reagent, between separate molecules in the continuum with no explicit water, each at 1 mol/L but for water, which is pure. Against eight measured equilibria, ωB97M-V's net reactions are 28 kJ/mol (109%) too favourable for the four in which HF replaces a borate's OH, and 6 (47%) off on average for the rest.", "smiles": "F[Si](F)(F)N[SiH3] + O=P(O)(O)O >> N[SiH3] + O=P(O)(O)O[Si](F)(F)F", "free_energy_at_25_C_kJ_per_mol": {"ωB97M-V": -6.0, "PBE0-D3(BJ)": -4.5, "r²SCAN-D4": -9.4, "LC-ωPBE-D3(BJ)": -3.5, "CCSD(T)": -8.1}, "energy_without_thermal_terms_by_ωB97M-V_kJ_per_mol": -6.4}, "other_saddles_or_held_points": {"about": "These are the structures' own B3LYP-D4 energies, with no thermal terms, above the separate reactants. None is on the paths above.", "list": [{"between": ["the products' complex", "intermediate 3"], "is_a_saddle": false, "energy_kJ_per_mol": -37.3, "changing_bonds_ang": ["Si–N 3.42"]}]}, "starts_in_the_search": 8771, "doubts": ["Some of these results are doubtful; see the notes after them."], "series": ["Si–NHSiH₃, with NH₂ or F on the centre, in which what changes is the number of F groups on the centre", "Si–NHSiH₃, with OH or F on the centre, in which what changes is the number of F groups on the centre", "SiF–NHSiH₃, with F or NHSiH₃ on the centre, in which what changes is the number of NHSiH₃ groups on the centre", "SiF₃ bound to N, in which what changes is the group that leaves", "SiF₃ bound to SiH₃ through a bridge, in which what changes is the bridge", "SiF₃–NHSiH₃ with each etchant"], "structures_ang": {"the separate cluster": ["F -2.493 -0.786 0.443", "Si -0.960 -1.150 0.191", "F -0.866 -1.523 -1.352", "F -0.737 -2.488 1.025", "N 0.131 0.044 0.590", "Si 0.981 1.204 -0.412", "H 0.312 0.137 1.595", "H 0.671 2.580 0.040", "H 0.517 0.998 -1.800", "H 2.444 0.985 -0.320"], "saddle 1": ["F -2.579 -1.475 0.307", "Si -1.503 -1.360 1.476", "F -2.364 -1.683 2.795", "F -0.560 -2.649 1.380", "N -0.805 0.127 1.766", "Si -0.808 1.108 3.213", "O 1.891 0.549 -0.600", "P 1.301 -0.797 -1.166", "O -0.139 -0.966 -0.804", "O 2.265 -1.908 -0.644", "O 1.559 -0.862 -2.709", "O -0.161 0.449 -4.125", "O -1.659 1.002 -1.900", "O 0.179 2.503 -0.529", "O 2.340 -2.283 1.913", "H -0.322 0.543 0.970", "H -2.080 1.855 3.378", "H -0.614 0.244 4.400", "H 0.309 2.069 3.082", "H 1.249 1.340 -0.586", "H -2.620 0.943 -1.788", "H 2.302 -2.027 0.367", "H 0.213 1.261 -4.503", "H 0.899 -0.335 -3.286", "H -1.272 0.205 -1.461", "H -0.808 0.749 -3.441", "H 0.466 3.292 -1.014", "H -0.585 2.139 -1.039", "H 1.441 -2.574 2.141", "H 2.465 -1.456 2.406"], "intermediate 1": ["F 0.861 1.282 -3.323", "Si 0.269 0.789 -1.827", "F 0.523 2.300 -1.225", "F 1.585 -0.179 -1.616", "N -1.209 0.233 -2.471", "Si -2.552 -0.511 -1.662", "O -0.784 -0.597 2.112", "P -0.296 0.619 1.297", "O 1.110 1.087 1.755", "O -1.285 1.756 1.649", "O -0.309 0.262 -0.185", "O 2.014 -2.364 0.033", "O -0.964 3.987 0.460", "O -0.381 -2.879 1.176", "O 2.927 -0.656 1.949", "H -1.307 0.333 -3.480", "H -2.207 -1.806 -1.023", "H -3.568 -0.777 -2.714", "H -3.170 0.359 -0.633", "H -0.628 -1.559 1.708", "H 1.860 0.366 1.834", "H -1.145 2.678 1.207", "H 1.879 -1.698 -0.670", "H 2.569 -3.058 -0.357", "H -0.394 3.704 -0.280", "H -0.433 4.625 0.963", "H -1.039 -3.058 0.485", "H 0.487 -2.795 0.702", "H 2.680 -1.372 1.311", "H 2.909 -1.069 2.827"], "saddle 2": ["F -0.140 1.982 1.026", "Si 0.055 0.487 1.840", "F 0.400 1.303 3.205", "F 0.215 -0.975 2.652", "N -1.628 0.090 1.375", "Si -2.907 1.339 1.538", "O 3.178 -0.481 -0.706", "P 2.321 -1.025 0.475", "O 1.318 0.139 0.791", "O 1.674 -2.340 0.255", "O 3.327 -1.144 1.690", "O -1.673 -0.416 -1.096", "O -0.205 1.757 -1.751", "O -0.248 -2.542 -1.642", "O 1.868 0.282 -2.746", "H -1.924 -0.787 1.818", "H -4.176 0.601 1.723", "H -2.949 2.135 0.296", "H -2.635 2.199 2.709", "H 2.649 -0.179 -1.545", "H -0.563 2.518 -2.233", "H 0.461 -2.538 -0.951", "H -1.629 -0.207 0.112", "H 3.823 -0.336 1.910", "H -0.108 2.043 -0.820", "H -1.193 0.349 -1.508", "H -1.144 -1.250 -1.315", "H -0.733 -3.371 -1.514", "H 1.443 -0.483 -3.166", "H 1.124 0.849 -2.423"], "intermediate 2": ["F 2.748 -0.016 1.499", "Si 1.537 0.773 0.745", "F 1.770 2.113 1.704", "F 1.845 1.636 -0.600", "N 1.331 -0.771 -0.378", "Si 2.781 -1.484 -1.182", "O -2.441 0.416 1.727", "P -1.185 1.293 2.022", "O -1.371 2.687 1.311", "O -0.034 0.546 1.236", "O -0.929 1.491 3.463", "O -1.382 2.635 -1.333", "O -2.237 -1.394 -0.016", "O -0.126 -2.796 1.126", "O -0.942 -0.019 -1.999", "H 0.877 -1.514 0.191", "H 3.376 -2.444 -0.232", "H 2.316 -2.166 -2.408", "H 3.718 -0.392 -1.507", "H -2.363 -0.322 0.990", "H -1.427 2.670 0.307", "H -1.534 -1.976 0.355", "H -2.180 3.021 -1.731", "H -0.648 3.188 -1.650", "H -1.818 -0.957 -0.798", "H 0.607 -0.528 -1.085", "H -0.108 -2.714 2.093", "H 0.018 -3.738 0.948", "H -1.077 -0.177 -2.945", "H -1.121 0.939 -1.852"], "saddle 3": ["F 2.232 -1.173 2.350", "Si 2.133 -1.023 0.722", "F 1.949 -2.659 0.561", "F 3.663 -0.935 0.195", "N 2.004 0.872 1.020", "Si 2.193 1.967 -0.421", "O -0.487 -0.260 -2.431", "P 0.153 -1.433 -1.606", "O 1.117 -0.712 -0.595", "O -0.984 -2.058 -0.708", "O 0.794 -2.409 -2.508", "O -1.989 1.302 -0.952", "O -3.603 -0.843 -0.699", "O -0.832 1.387 1.537", "O -0.562 -1.268 1.668", "H 2.662 1.138 1.763", "H 0.862 2.167 -1.015", "H 3.145 1.353 -1.362", "H 2.729 3.239 0.109", "H 1.061 1.072 1.413", "H -2.366 2.091 -1.371", "H -0.910 -1.804 0.283", "H -2.730 0.646 -0.863", "H -0.812 -0.317 1.790", "H -2.827 -1.425 -0.825", "H -4.187 -1.037 -1.448", "H -1.285 1.482 0.664", "H -1.289 1.981 2.150", "H -1.025 0.408 -1.896", "H -0.808 -1.746 2.473"], "intermediate 3": ["F -1.964 1.259 1.413", "Si -0.841 0.258 0.686", "F -1.894 -1.071 0.743", "F -0.158 -0.154 2.183", "N -1.602 0.735 -1.033", "Si -0.775 0.197 -2.557", "O 1.081 -3.000 -0.835", "P 1.473 -1.734 0.001", "O 0.365 -0.673 -0.192", "O 1.399 -2.195 1.522", "O 2.823 -1.256 -0.394", "O 2.734 1.471 -0.172", "O 0.158 3.607 2.304", "O -1.440 -3.518 -0.459", "O 0.255 1.701 0.526", "H -2.571 0.390 -1.040", "H -1.569 0.791 -3.658", "H -0.835 -1.271 -2.629", "H 0.590 0.748 -2.569", "H -1.701 1.758 -1.051", "H 1.230 1.593 0.245", "H 0.908 -1.551 2.080", "H 2.878 1.880 -1.039", "H 2.879 0.502 -0.311", "H 0.285 3.255 3.200", "H -0.704 4.054 2.335", "H -1.596 -4.228 0.184", "H -1.706 -2.693 -0.001", "H 0.112 -3.284 -0.704", "H 0.187 2.430 1.221"], "saddle 4": ["F -1.689 0.538 -2.003", "Si -1.397 0.535 -0.334", "F -2.184 -0.953 -0.151", "F -2.800 1.399 -0.029", "N -1.067 0.487 1.592", "Si -0.058 1.772 2.373", "O 1.696 1.454 -1.260", "P 1.549 -0.063 -1.075", "O 1.799 -0.807 -2.422", "O 2.594 -0.641 -0.095", "O 0.138 -0.353 -0.542", "O -0.463 2.067 -0.429", "O -0.060 -0.189 -4.100", "O 1.602 -1.780 1.905", "O -0.632 -3.003 0.983", "H -0.659 -0.429 1.818", "H -0.753 3.063 2.227", "H 1.280 1.746 1.761", "H 0.030 1.399 3.804", "H 0.678 1.923 -0.899", "H 2.187 -2.452 2.289", "H -0.732 0.116 -3.454", "H -1.183 -3.413 1.667", "H -0.938 2.840 -0.770", "H 0.146 0.588 -4.643", "H -1.989 0.469 2.045", "H 0.788 -2.266 1.599", "H 2.208 -1.130 0.755", "H -1.216 -2.353 0.543", "H 1.126 -0.563 -3.154"], "intermediate 4": ["F -1.712 0.538 -2.011", "Si -1.412 0.566 -0.337", "F -2.165 -0.951 -0.161", "F -2.855 1.370 -0.026", "N -1.083 0.489 1.596", "Si -0.075 1.784 2.353", "O 1.758 1.450 -1.253", "P 1.555 -0.084 -1.060", "O 1.810 -0.797 -2.417", "O 2.592 -0.654 -0.081", "O 0.140 -0.328 -0.548", "O -0.512 2.068 -0.420", "O -0.065 -0.210 -4.066", "O 1.623 -1.803 1.890", "O -0.622 -2.977 0.970", "H -0.674 -0.426 1.819", "H -0.772 3.074 2.212", "H 1.264 1.756 1.742", "H 0.025 1.425 3.788", "H 0.882 1.926 -0.960", "H 2.205 -2.497 2.237", "H -0.739 0.097 -3.421", "H -1.177 -3.385 1.652", "H -1.029 2.846 -0.674", "H 0.131 0.563 -4.620", "H -2.005 0.470 2.050", "H 0.792 -2.265 1.584", "H 2.201 -1.161 0.781", "H -1.201 -2.323 0.528", "H 1.118 -0.562 -3.145"], "saddle 5": ["F -0.352 1.811 2.683", "Si 0.157 0.511 1.750", "F -1.386 -0.063 1.798", "F 1.001 -0.159 2.983", "N -1.570 1.147 -1.072", "Si -1.200 2.768 -1.501", "O 2.719 -1.942 0.067", "P 1.448 -1.225 -0.504", "O 0.530 -0.831 0.669", "O 1.904 0.117 -1.203", "O 0.809 -2.144 -1.495", "O -2.793 -1.858 0.243", "O 3.671 -0.924 2.256", "O -1.627 -2.301 -1.943", "O 1.083 1.523 0.796", "H -1.155 0.380 -1.595", "H 0.208 2.807 -1.964", "H -1.368 3.648 -0.315", "H -2.045 3.352 -2.585", "H -2.493 0.889 -0.729", "H -2.280 -1.210 0.769", "H 1.717 0.890 -0.595", "H -3.674 -1.464 0.133", "H -0.590 -2.204 -1.762", "H 4.208 -0.129 2.109", "H 2.872 -0.608 2.717", "H -1.884 -1.633 -2.603", "H -2.135 -2.087 -1.052", "H 3.131 -1.521 0.898", "H 1.094 2.458 1.047"], "the products' complex": ["F 0.818 -1.224 2.985", "Si 2.080 -1.011 1.962", "F 1.941 -2.650 1.481", "F 2.175 0.615 2.430", "N -1.393 1.189 -2.146", "Si -2.740 0.035 -2.582", "O 2.002 -2.375 -1.285", "P 1.069 -1.157 -0.891", "O -0.312 -1.781 -0.529", "O 1.030 -0.191 -2.016", "O 1.647 -0.498 0.406", "O 3.651 -1.223 2.429", "O -1.519 1.901 0.558", "O 0.972 2.727 1.161", "O -1.643 -0.692 1.316", "H -1.333 1.991 -2.787", "H -2.232 -0.789 -3.695", "H -3.881 0.880 -2.981", "H -3.017 -0.748 -1.368", "H 3.989 -2.122 2.307", "H 1.428 1.970 1.582", "H -1.504 1.572 -1.173", "H -2.159 2.541 0.903", "H 1.472 2.898 0.348", "H -0.617 2.250 0.799", "H -0.452 0.717 -2.156", "H -1.637 0.281 1.119", "H 2.162 -2.979 -0.533", "H -1.123 -0.797 2.130", "H -0.872 -1.330 0.226"], "held point 1": ["F -1.961 -2.179 1.557", "Si -1.779 -0.844 0.738", "F -3.059 -0.702 -0.185", "F -1.809 0.388 1.724", "N 0.872 -1.070 2.880", "Si 1.543 -2.613 2.515", "O -0.230 1.334 -1.235", "P 0.425 0.000 -1.142", "O 1.855 -0.024 -0.558", "O 0.542 -0.806 -2.454", "O -0.456 -0.926 -0.158", "O 2.199 1.410 1.498", "O 0.114 3.021 0.932", "O -1.562 -0.887 -3.839", "O -2.544 1.387 -2.764", "H 0.505 -0.908 3.817", "H 1.739 -2.718 1.049", "H 0.590 -3.655 2.973", "H 2.860 -2.912 3.153", "H 1.342 -0.231 2.536", "H 2.033 0.560 0.286", "H -0.317 -0.856 -3.054", "H 3.048 1.878 1.512", "H 1.497 2.107 1.380", "H 0.338 3.915 0.632", "H -0.087 2.513 0.112", "H -2.013 -0.043 -3.564", "H -1.383 -0.795 -4.788", "H -2.553 2.157 -3.352", "H -1.746 1.500 -2.199"]}, "notes_on_the_results": {"doubts": ["Another path's highest level is nearly as low, and its barrier differs by over 10 kJ/mol. Which of the two is taken is uncertain."]}, "run_times": ["search by a learned potential (OrbMol-v2) plus a model of solvation (30 atoms): 727 s on 32 vCPUs (AMD EPYC).", "convergence of saddles, with the descents to their ends, by B3LYP-D4 in C-PCM water, in PySCF, 7 runs (30 atoms): 343 to 1,243 s each on 16 vCPUs (AMD EPYC, Intel Xeon).", "relaxation of the lowest candidates by B3LYP-D4 in C-PCM water, in PySCF, 9 runs (30 atoms): 64 to 858 s each on 16 vCPUs (AMD EPYC, Intel Xeon).", "vibrations by B3LYP-D4 in C-PCM water, in PySCF, 14 runs (30 atoms): 784 to 1,179 s each on 32 vCPUs (AMD EPYC, Intel Xeon).", "def2-TZVPD single points in PySCF, in four functionals in SMD water, and in ωB97M-V also in C-PCM and a vacuum, 15 runs (30 atoms): 615 to 1,141 s each on 8 vCPUs (AMD EPYC, Intel Xeon).", "search by a learned potential (OrbMol-v2) plus a model of solvation, 5 runs (11 to 30 atoms): 78 to 1,429 s each on 16 vCPUs (AMD EPYC, Intel Xeon).", "search by a learned potential (OrbMol-v2) plus a model of solvation, 3 runs (7 to 10 atoms): 22 to 213 s each on 4 vCPUs (AMD EPYC).", "relaxation of the lowest candidates by B3LYP-D4 in C-PCM water, in PySCF, 4 runs (7 to 11 atoms): 19 to 437 s each on 4 vCPUs (AMD EPYC).", "vibrations by B3LYP-D4 in C-PCM water, in PySCF, 3 runs (7 to 10 atoms): 32 to 110 s each on 4 vCPUs (AMD EPYC).", "relaxation of the lowest candidates by B3LYP-D4 in C-PCM water, in PySCF, 2 runs (20 atoms): 146 to 182 s each on 8 vCPUs (AMD EPYC).", "vibrations by B3LYP-D4 in C-PCM water, in PySCF, 3 runs (11 to 20 atoms): 85 to 352 s each on 16 vCPUs (AMD EPYC, Intel Xeon).", "def2-TZVPD single points in PySCF, in four functionals in SMD water, and in ωB97M-V also in C-PCM and a vacuum, 6 runs (7 to 20 atoms): 45 to 464 s each on 4 vCPUs (AMD EPYC, Intel Xeon)."]}